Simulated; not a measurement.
{"pair": "B–La", "atomic_numbers": [5, 57], "series": ["Short-range repulsion between B and another atom", "Short-range repulsion between La and another atom"], "about": "The energy of two neutral atoms as they're pushed together, over that of the separate atoms in the same method. It sets how an ion scatters and slows in plasma etching, sputtering and implantation. Each value is that of the lowest electronic state found with the nuclei at rest. A real collision can be too fast to stay in that state, and can eject electrons, and in a solid the neighbours change the last few eV.", "method": "All-electron calculations in PySCF, spin-unrestricted, with scalar relativity (spin-free X2C), Gaussian nuclei, density fitting and no spin–orbit coupling. The basis is Dyall's uncontracted all-electron triple-zeta one, to which we added even-tempered diffuse functions, and d and f functions in its gaps. It has no counterpoise correction. Of the functionals, r²SCAN is the main one, and only ωB97M-V has a term for dispersion.", "search": "At each distance r²SCAN searched the spins and the numbers of filled σ, π, δ and φ orbitals, in the like double-zeta basis, with real orbitals and the symmetry C2v. It moved one electron at a time, tried the neighbouring distances' configurations and orbitals, and tried opposite spins on the two atoms. The other methods ranked up to twelve of its configurations within 2 eV of its lowest, in that basis. Its own lowest few and each of theirs were then run in the triple-zeta basis, where each method gives its lowest. They all start from r²SCAN's orbitals, so they can miss a state that it puts higher or lacks, as where Hartree–Fock would part the two spins further, or slide into another of the same symmetry. No solution's stability was tested, so one may be a saddle point, and too high. For each free atom, up to eight within 2 eV were run in every method. A d-block atom was also run from every high-spin filling of its s and d orbitals, and of their hybrids. Under about 100 eV, Hartree–Fock then made a like search of its own for the pair, and gives the lower of its two results. MP2 and CCSD(T) weren't run on that search's states.", "correlated_methods": "CCSD(T) is unrestricted MP2 in the triple-zeta basis, plus the difference between CCSD(T) and MP2 in the double-zeta one, without its highest empty orbitals. For the pair it's the lowest over the configurations that are lowest in r²SCAN, ωB97M-V or MP2. A run with an amplitude over 0.6 has broken down, and isn't counted, for the pair or for an atom. CCSD(T) also needs the same Hartree–Fock determinant in both bases. So under 100 eV it isn't given where a jump in the difference between their MP2 correlation energies suggests otherwise, as at about 0.2% of points. MP2 and CCSD(T) correlate the outer 34 of the 62 electrons, and are given only at distances where a gap still lies between those and the rest. In MP2 tests of four heavy pairs that freeze shallow shells, that raised the repulsion by up to 4% at 20 to 110 eV, and by up to 16% at a few eV.", "formulas": "ZBL, Kr–C and Molière aren't calculations of this pair. They're the general screened Coulomb formulas that simulators of sputtering and implantation use, with the last two on Firsov's screening length, as in SDTrimSP's manual (Mutzke et al., report IPP 2019-02).", "numerical_checks": "A sample of 89 pairs was searched again, about twice as widely. Atoms with open d shells are the hardest to search, and there is one such atom in 39 of those pairs, and two in 14. Of the sample's 1845 distances, the second search was over 0.05 eV lower at 5 (at worst by 0.08 eV, for Mg–La at 2.2 Å, or 4% of its energy of 2.11 eV), and the first at 4 (at worst by 0.12 eV, for Br–Zr at 2 Å, or 7.1% of its energy of -1.67 eV). At 24 test geometries of 12 pairs, a much finer grid, exact integrals on the same density, and dropping fewer nearly dependent functions each moved r²SCAN's repulsion by at most 0.004 eV, and at most 0.7%.", "lab_check": "This sort of pair hasn't been checked against measurements, which we have only for pairs of noble gases. Pairs of noble gases missed our check against 26 curves of 14 pairs, which were fitted to the scattering of fast beams between 1954 and 1974, and mostly come from one review (Leonas, Sov. Phys. Usp. 15, 266 (1973)). At the middles of those curves, from 0.4 to 78 eV, r²SCAN's closest approach is off by a mean 5.4% (the mark was 5%, the signed mean is +3.7% and the worst 13%), CCSD(T)'s by 5.4% and the ZBL formula's by 9.7%. In its changes between pairs, of a mean 0.61 Å, r²SCAN is off by 21% (the mark was a third), with the right sign in 219 of the 222 over 0.1 Å.", "doubts": ["CCSD(T) puts the free La atom's configuration that is lowest in r²SCAN 0.5 eV over another. So the two methods' curves end in unlike atoms, and r²SCAN's last few eV are less sure, as are the formulas' errors against them.", "Some of these results are doubtful; see the notes after them."], "free_atoms_in_r²SCAN": {"B": {"spin": 1, "highest_filled_level_eV": -4.58}, "La": {"spin": 3, "highest_filled_level_eV": -2.94, "spin_in_other_methods": {"LDA": 1, "PBE0": 1, "ωB97M-V": 1, "MP2": 1, "CCSD(T)": 1}}}, "energies_eV": [{"distance_Å": 0.15, "r²SCAN": 9260.9, "LDA": 9249.0, "PBE0": 9259.3, "ωB97M-V": 9261.6, "Hartree–Fock": 9274.5, "MP2": 9265.2, "CCSD(T)": 9266.6, "ZBL": 9462.5, "Kr–C": 9129.9, "Molière": 8765.7}, {"distance_Å": 0.2, "r²SCAN": 5346.4, "LDA": 5336.1, "PBE0": 5345.4, "ωB97M-V": 5347.2, "Hartree–Fock": 5358.8, "MP2": 5350.4, "CCSD(T)": 5351.7, "ZBL": 5433.5, "Kr–C": 5242.3, "Molière": 5080.5}, {"distance_Å": 0.25, "r²SCAN": 3306.8, "LDA": 3298.2, "PBE0": 3305.9, "ωB97M-V": 3307.0, "Hartree–Fock": 3317.4, "MP2": 3309.2, "CCSD(T)": 3310.4, "ZBL": 3388.7, "Kr–C": 3284.3, "Molière": 3244.4}, {"distance_Å": 0.3, "r²SCAN": 2175.0, "LDA": 2167.0, "PBE0": 2174.4, "ωB97M-V": 2175.3, "Hartree–Fock": 2185.4, "MP2": 2177.1, "CCSD(T)": 2178.3, "ZBL": 2234.2, "Kr–C": 2177.0, "Molière": 2211.8}, {"distance_Å": 0.35, "r²SCAN": 1510.6, "LDA": 1503.0, "PBE0": 1510.3, "ωB97M-V": 1511.3, "Hartree–Fock": 1521.5, "MP2": 1513.2, "CCSD(T)": 1514.4, "ZBL": 1534.8, "Kr–C": 1501.6, "Molière": 1578.7}, {"distance_Å": 0.4, "r²SCAN": 1090.8, "LDA": 1083.5, "PBE0": 1090.7, "ωB97M-V": 1091.8, "Hartree–Fock": 1102.4, "MP2": 1094.0, "CCSD(T)": 1095.2, "ZBL": 1088.7, "Kr–C": 1067.4, "Molière": 1164.4}, {"distance_Å": 0.45, "r²SCAN": 804.3, "LDA": 797.5, "PBE0": 804.4, "ωB97M-V": 805.4, "Hartree–Fock": 816.1, "MP2": 807.6, "CCSD(T)": 808.9, "ZBL": 792.6, "Kr–C": 777.1, "Molière": 879.8}, {"distance_Å": 0.5, "r²SCAN": 599.7, "LDA": 593.4, "PBE0": 599.9, "ωB97M-V": 600.8, "Hartree–Fock": 610.9, "MP2": 603.1, "CCSD(T)": 604.2, "ZBL": 589.5, "Kr–C": 577.1, "Molière": 676.8}, {"distance_Å": 0.6, "r²SCAN": 344.5, "LDA": 339.5, "PBE0": 344.9, "ωB97M-V": 345.7, "Hartree–Fock": 354.3, "MP2": 347.2, "CCSD(T)": 348.5, "ZBL": 343.0, "Kr–C": 333.9, "Molière": 416.1}, {"distance_Å": 0.7, "r²SCAN": 208.8, "LDA": 204.5, "PBE0": 209.3, "ωB97M-V": 209.7, "Hartree–Fock": 218.1, "MP2": 211.1, "CCSD(T)": 212.3, "ZBL": 210.2, "Kr–C": 203.1, "Molière": 264.8}, {"distance_Å": 0.8, "r²SCAN": 132.3, "LDA": 128.5, "PBE0": 132.8, "ωB97M-V": 133.0, "Hartree–Fock": 140.7, "MP2": 134.3, "CCSD(T)": 135.4, "ZBL": 133.8, "Kr–C": 128.4, "Molière": 172.6}, {"distance_Å": 0.9, "r²SCAN": 85.21, "LDA": 81.93, "PBE0": 85.63, "ωB97M-V": 85.81, "Hartree–Fock": 92.66, "MP2": 87.06, "CCSD(T)": 87.97, "ZBL": 87.79, "Kr–C": 83.67, "Molière": 114.3}, {"distance_Å": 1.0, "r²SCAN": 54.17, "LDA": 51.31, "PBE0": 54.48, "ωB97M-V": 54.59, "Hartree–Fock": 60.54, "MP2": 55.75, "CCSD(T)": 56.53, "ZBL": 58.97, "Kr–C": 55.77, "Molière": 76.75}, {"distance_Å": 1.1, "r²SCAN": 33.52, "LDA": 31.04, "PBE0": 33.73, "ωB97M-V": 33.78, "Hartree–Fock": 38.93, "MP2": 34.85, "CCSD(T)": 35.51, "ZBL": 40.41, "Kr–C": 37.86, "Molière": 52.04}, {"distance_Å": 1.2, "r²SCAN": 20.13, "LDA": 17.97, "PBE0": 20.28, "ωB97M-V": 20.3, "Hartree–Fock": 24.81, "MP2": 21.26, "CCSD(T)": 21.82, "ZBL": 28.17, "Kr–C": 26.06, "Molière": 35.59}, {"distance_Å": 1.3, "r²SCAN": 11.69, "LDA": 9.817, "PBE0": 11.8, "ωB97M-V": 11.82, "Hartree–Fock": 15.83, "MP2": 12.64, "CCSD(T)": 13.14, "ZBL": 19.94, "Kr–C": 18.14, "Molière": 24.51}, {"distance_Å": 1.4, "r²SCAN": 6.404, "LDA": 4.821, "PBE0": 6.5, "ωB97M-V": 6.563, "Hartree–Fock": 10.17, "MP2": 7.19, "CCSD(T)": 7.672, "ZBL": 14.31, "Kr–C": 12.75, "Molière": 16.98}, {"distance_Å": 1.5, "r²SCAN": 2.96, "LDA": 1.632, "PBE0": 3.063, "ωB97M-V": 3.214, "Hartree–Fock": 6.549, "MP2": 3.618, "CCSD(T)": 4.102, "ZBL": 10.41, "Kr–C": 9.02, "Molière": 11.82}, {"distance_Å": 1.6, "r²SCAN": 0.654, "LDA": -0.537, "PBE0": 0.748, "ωB97M-V": 0.968, "Hartree–Fock": 4.133, "MP2": 1.177, "CCSD(T)": 1.671, "ZBL": 7.658, "Kr–C": 6.421, "Molière": 8.269}, {"distance_Å": 1.8, "r²SCAN": -1.776, "LDA": -2.836, "PBE0": -1.734, "ωB97M-V": -1.478, "Hartree–Fock": 1.175, "MP2": -1.508, "CCSD(T)": -1.02, "ZBL": 4.282, "Kr–C": 3.301, "Molière": 4.091}, {"distance_Å": 2.0, "r²SCAN": -2.594, "LDA": -3.505, "PBE0": -2.554, "ωB97M-V": -2.286, "Hartree–Fock": -0.767, "MP2": -2.428, "CCSD(T)": -1.996, "ZBL": 2.486, "Kr–C": 1.722, "Molière": 2.049}], "closest_approach": {"about": "The turning point of a head-on collision with that energy in the centre-of-mass frame, by interpolating each method's energies.", "values": [{"energy_eV": 1, "distance_Å": {"r²SCAN": 1.582, "LDA": 1.525, "PBE0": 1.587, "ωB97M-V": 1.598, "Hartree–Fock": 1.814, "MP2": 1.609, "CCSD(T)": 1.636, "ZBL": 2.364, "Kr–C": 2.17, "Molière": 2.211}, "formulas'_errors_in_%_of_r²SCAN's_distance": {"ZBL": 49.5, "Kr–C": 37.2, "Molière": 39.8}, "of_the_methods_but_Hartree–Fock": {"spread_in_%_of_r²SCAN's_distance": 7.0, "against_ZBL": "all stop the atoms closer together"}}, {"energy_eV": 3, "distance_Å": {"r²SCAN": 1.499, "LDA": 1.452, "PBE0": 1.502, "ωB97M-V": 1.508, "Hartree–Fock": 1.665, "MP2": 1.522, "CCSD(T)": 1.54, "ZBL": 1.929, "Kr–C": 1.829, "Molière": 1.889}, "formulas'_errors_in_%_of_r²SCAN's_distance": {"ZBL": 28.8, "Kr–C": 22.1, "Molière": 26.1}, "of_the_methods_but_Hartree–Fock": {"spread_in_%_of_r²SCAN's_distance": 5.9, "against_ZBL": "all stop the atoms closer together"}}, {"energy_eV": 10, "distance_Å": {"r²SCAN": 1.327, "LDA": 1.297, "PBE0": 1.329, "ωB97M-V": 1.33, "Hartree–Fock": 1.404, "MP2": 1.343, "CCSD(T)": 1.352, "ZBL": 1.513, "Kr–C": 1.47, "Molière": 1.547}, "formulas'_errors_in_%_of_r²SCAN's_distance": {"ZBL": 14.0, "Kr–C": 10.7, "Molière": 16.5}, "of_the_methods_but_Hartree–Fock": {"spread_in_%_of_r²SCAN's_distance": 4.1, "against_ZBL": "all stop the atoms closer together"}}, {"energy_eV": 30, "distance_Å": {"r²SCAN": 1.122, "LDA": 1.107, "PBE0": 1.124, "ωB97M-V": 1.124, "Hartree–Fock": 1.158, "MP2": 1.131, "CCSD(T)": 1.135, "ZBL": 1.182, "Kr–C": 1.162, "Molière": 1.246}, "formulas'_errors_in_%_of_r²SCAN's_distance": {"ZBL": 5.3, "Kr–C": 3.5, "Molière": 11.0}, "of_the_methods_but_Hartree–Fock": {"spread_in_%_of_r²SCAN's_distance": 2.6, "against_ZBL": "all stop the atoms closer together"}}, {"energy_eV": 100, "distance_Å": {"r²SCAN": 0.864, "LDA": 0.856, "PBE0": 0.865, "ωB97M-V": 0.865, "Hartree–Fock": 0.882, "MP2": 0.868, "CCSD(T)": 0.87, "ZBL": 0.868, "Kr–C": 0.858, "Molière": 0.933}, "formulas'_errors_in_%_of_r²SCAN's_distance": {"ZBL": 0.6, "Kr–C": -0.7, "Molière": 8.1}, "of_the_methods_but_Hartree–Fock": {"spread_in_%_of_r²SCAN's_distance": 1.7, "against_ZBL": "they disagree on the sign"}}, {"energy_eV": 300, "distance_Å": {"r²SCAN": 0.627, "LDA": 0.624, "PBE0": 0.627, "ωB97M-V": 0.627, "Hartree–Fock": 0.633, "MP2": 0.628, "CCSD(T)": 0.629, "ZBL": 0.626, "Kr–C": 0.621, "Molière": 0.672}, "formulas'_errors_in_%_of_r²SCAN's_distance": {"ZBL": 0.0, "Kr–C": -0.9, "Molière": 7.2}, "of_the_methods_but_Hartree–Fock": {"spread_in_%_of_r²SCAN's_distance": 0.9, "against_ZBL": "they disagree on the sign"}}, {"energy_eV": 1000, "distance_Å": {"r²SCAN": 0.414, "LDA": 0.4128, "PBE0": 0.414, "ωB97M-V": 0.4142, "Hartree–Fock": 0.4159, "MP2": 0.4145, "CCSD(T)": 0.4147, "ZBL": 0.413, "Kr–C": 0.41, "Molière": 0.4267}, "formulas'_errors_in_%_of_r²SCAN's_distance": {"ZBL": -0.2, "Kr–C": -1.0, "Molière": 3.1}, "of_the_methods_but_Hartree–Fock": {"spread_in_%_of_r²SCAN's_distance": 0.5, "against_ZBL": "they disagree on the sign"}}, {"energy_eV": 3000, "distance_Å": {"r²SCAN": 0.2611, "LDA": 0.2607, "PBE0": 0.261, "ωB97M-V": 0.2611, "Hartree–Fock": 0.2615, "MP2": 0.2611, "CCSD(T)": 0.2612, "ZBL": 0.264, "Kr–C": 0.2605, "Molière": 0.2597}, "formulas'_errors_in_%_of_r²SCAN's_distance": {"ZBL": 1.1, "Kr–C": -0.2, "Molière": -0.5}, "of_the_methods_but_Hartree–Fock": {"spread_in_%_of_r²SCAN's_distance": 0.2, "against_ZBL": "all stop the atoms closer together"}}]}, "momentum_transfer_cross_section": {"about": "The classical scattering integral of 1 − cos θ over the impact area, at that energy in the centre-of-mass frame, by our own quadrature. A calculated curve counts only where it's positive, so the pair's attraction is left out. The nuclear stopping is the energy that the moving atom loses to one at rest, integrated over the impact area, and so is that area times half its loss in a head-on collision. It's for the elements' mean masses, and leaves out electronic stopping.", "values": [{"energy_eV": 100, "area_Å²": {"r²SCAN": 2.83, "LDA": 2.77, "PBE0": 2.84, "ωB97M-V": 2.84, "Hartree–Fock": 2.95, "MP2": 2.86, "CCSD(T)": 2.88, "ZBL": 2.89, "Kr–C": 2.81, "Molière": 3.3}, "formulas'_errors_in_%_of_r²SCAN's_area": {"ZBL": 2.0, "Kr–C": -0.6, "Molière": 16.8}, "nuclear_stopping": {"B on La": {"energy_in_the_laboratory_eV": 108, "eV_Å²": {"r²SCAN": 40.8, "ZBL": 41.7}}, "La on B": {"energy_in_the_laboratory_eV": 1385, "eV_Å²": {"r²SCAN": 525.0, "ZBL": 535.0}}}}, {"energy_eV": 300, "area_Å²": {"r²SCAN": 1.57, "LDA": 1.55, "PBE0": 1.58, "ωB97M-V": 1.58, "Hartree–Fock": 1.61, "MP2": 1.58, "CCSD(T)": 1.59, "ZBL": 1.56, "Kr–C": 1.53, "Molière": 1.81}, "formulas'_errors_in_%_of_r²SCAN's_area": {"ZBL": -0.7, "Kr–C": -2.7, "Molière": 15.3}, "nuclear_stopping": {"B on La": {"energy_in_the_laboratory_eV": 323, "eV_Å²": {"r²SCAN": 68.2, "ZBL": 67.7}}, "La on B": {"energy_in_the_laboratory_eV": 4155, "eV_Å²": {"r²SCAN": 876.0, "ZBL": 869.0}}}}, {"energy_eV": 1000, "area_Å²": {"r²SCAN": 0.726, "LDA": 0.721, "PBE0": 0.726, "ωB97M-V": 0.727, "Hartree–Fock": 0.734, "MP2": 0.728, "CCSD(T)": 0.729, "ZBL": 0.716, "Kr–C": 0.705, "Molière": 0.797}, "formulas'_errors_in_%_of_r²SCAN's_area": {"ZBL": -1.4, "Kr–C": -2.8, "Molière": 9.8}, "nuclear_stopping": {"B on La": {"energy_in_the_laboratory_eV": 1078, "eV_Å²": {"r²SCAN": 105.0, "ZBL": 103.0}}, "La on B": {"energy_in_the_laboratory_eV": 13850, "eV_Å²": {"r²SCAN": 1350.0, "ZBL": 1330.0}}}}, {"energy_eV": 3000, "area_Å²": {"r²SCAN": 0.309, "LDA": 0.308, "PBE0": 0.309, "ωB97M-V": 0.309, "Hartree–Fock": 0.311, "MP2": 0.309, "CCSD(T)": 0.31, "ZBL": 0.312, "Kr–C": 0.307, "Molière": 0.319}, "formulas'_errors_in_%_of_r²SCAN's_area": {"ZBL": 1.1, "Kr–C": -0.8, "Molière": 3.1}, "nuclear_stopping": {"B on La": {"energy_in_the_laboratory_eV": 3233, "eV_Å²": {"r²SCAN": 134.0, "ZBL": 135.0}}, "La on B": {"energy_in_the_laboratory_eV": 41549, "eV_Å²": {"r²SCAN": 1720.0, "ZBL": 1740.0}}}}]}, "electronic_states": {"about": "In r²SCAN. The screening is the energy as a share of the bare nuclei's repulsion. The spin is the excess of electrons with one spin over those with the other, or 2S. Where S² is well over S(S + 1), the determinant mixes several spin states, and its spin needn't be the true ground state's. Other methods' spins are given where their lowest configuration's differs. A dipole is positive if the second atom's end is. The next configuration's energy is over the lowest's, and is given only where one that was run lies within 1 eV. It has to differ in its numbers of σ, π, δ or φ electrons, or of doubly filled orbitals.", "values": [{"distance_Å": 0.15, "screening": 0.338, "electrons": "25 σ, 28 π, 9 δ", "spin": 2, "S²": 2.0, "highest_filled_level_eV": -1.58, "dipole_D": 2.34, "spin_in_other_methods": {"LDA": 0, "PBE0": 0, "ωB97M-V": 0, "Hartree–Fock": 0, "MP2": 0, "CCSD(T)": 0}, "next_configuration_eV": 0.45, "starts_tried": 15}, {"distance_Å": 0.2, "screening": 0.261, "electrons": "25 σ, 28 π, 9 δ", "spin": 0, "S²": 0.68, "highest_filled_level_eV": -2.67, "dipole_D": 3.24, "next_configuration_eV": 0.07, "starts_tried": 14}, {"distance_Å": 0.25, "screening": 0.201, "electrons": "26 σ, 28 π, 8 δ", "spin": 0, "S²": 0.0, "highest_filled_level_eV": -3.21, "dipole_D": 4.48, "next_configuration_eV": 0.14, "starts_tried": 12}, {"distance_Å": 0.3, "screening": 0.159, "electrons": "26 σ, 28 π, 8 δ", "spin": 0, "S²": 0.0, "highest_filled_level_eV": -3.21, "dipole_D": 4.91, "starts_tried": 12}, {"distance_Å": 0.35, "screening": 0.129, "electrons": "26 σ, 28 π, 8 δ", "spin": 0, "S²": 0.0, "highest_filled_level_eV": -3.25, "dipole_D": 4.96, "starts_tried": 12}, {"distance_Å": 0.4, "screening": 0.106, "electrons": "26 σ, 28 π, 8 δ", "spin": 0, "S²": 0.0, "highest_filled_level_eV": -3.24, "dipole_D": 4.78, "starts_tried": 12}, {"distance_Å": 0.45, "screening": 0.0882, "electrons": "26 σ, 28 π, 8 δ", "spin": 0, "S²": 0.0, "highest_filled_level_eV": -3.11, "dipole_D": 4.47, "next_configuration_eV": 0.82, "starts_tried": 12}, {"distance_Å": 0.5, "screening": 0.0731, "electrons": "26 σ, 28 π, 8 δ", "spin": 0, "S²": 0.38, "highest_filled_level_eV": -3.02, "dipole_D": 3.01, "next_configuration_eV": 0.27, "starts_tried": 12}, {"distance_Å": 0.6, "screening": 0.0504, "electrons": "26 σ, 28 π, 8 δ", "spin": 2, "S²": 2.01, "highest_filled_level_eV": -2.93, "dipole_D": 1.16, "starts_tried": 13}, {"distance_Å": 0.7, "screening": 0.0356, "electrons": "26 σ, 28 π, 8 δ", "spin": 0, "S²": 0.0, "highest_filled_level_eV": -2.67, "dipole_D": -0.26, "spin_in_other_methods": {"Hartree–Fock": 2}, "next_configuration_eV": 0.55, "starts_tried": 12}, {"distance_Å": 0.8, "screening": 0.0258, "electrons": "26 σ, 28 π, 8 δ", "spin": 0, "S²": 0.0, "highest_filled_level_eV": -3.32, "dipole_D": 1.51, "starts_tried": 12}, {"distance_Å": 0.9, "screening": 0.0187, "electrons": "26 σ, 28 π, 8 δ", "spin": 0, "S²": 0.0, "highest_filled_level_eV": -3.83, "dipole_D": 3.24, "starts_tried": 6}, {"distance_Å": 1.0, "screening": 0.0132, "electrons": "26 σ, 28 π, 8 δ", "spin": 0, "S²": 0.0, "highest_filled_level_eV": -4.04, "dipole_D": 4.63, "starts_tried": 6}, {"distance_Å": 1.1, "screening": 0.00899, "electrons": "26 σ, 28 π, 8 δ", "spin": 0, "S²": 0.0, "highest_filled_level_eV": -4.07, "dipole_D": 5.64, "starts_tried": 12}, {"distance_Å": 1.2, "screening": 0.00589, "electrons": "26 σ, 28 π, 8 δ", "spin": 0, "S²": 0.0, "highest_filled_level_eV": -4.04, "dipole_D": 6.38, "starts_tried": 12}, {"distance_Å": 1.3, "screening": 0.0037, "electrons": "26 σ, 28 π, 8 δ", "spin": 0, "S²": 0.0, "highest_filled_level_eV": -4.04, "dipole_D": 6.82, "starts_tried": 14}, {"distance_Å": 1.4, "screening": 0.00218, "electrons": "26 σ, 28 π, 8 δ", "spin": 0, "S²": 0.0, "highest_filled_level_eV": -4.11, "dipole_D": 6.82, "starts_tried": 14}, {"distance_Å": 1.5, "screening": 0.00108, "electrons": "26 σ, 28 π, 8 δ", "spin": 0, "S²": 0.0, "highest_filled_level_eV": -4.26, "dipole_D": 6.56, "starts_tried": 14}, {"distance_Å": 1.6, "screening": 0.000255, "electrons": "26 σ, 28 π, 8 δ", "spin": 0, "S²": 0.0, "highest_filled_level_eV": -3.82, "dipole_D": 6.46, "next_configuration_eV": 0.69, "starts_tried": 16}, {"distance_Å": 1.8, "screening": -0.000779, "electrons": "26 σ, 28 π, 8 δ", "spin": 0, "S²": 0.0, "highest_filled_level_eV": -3.25, "dipole_D": 6.65, "spin_in_other_methods": {"Hartree–Fock": 2}, "next_configuration_eV": 0.27, "starts_tried": 19}, {"distance_Å": 2.0, "screening": -0.00126, "electrons": "27 σ, 27 π, 8 δ", "spin": 2, "S²": 2.01, "highest_filled_level_eV": -3.03, "dipole_D": 6.17, "spin_in_other_methods": {"LDA": 0, "ωB97M-V": 0, "Hartree–Fock": 4, "MP2": 0, "CCSD(T)": 0}, "next_configuration_eV": 0.07, "starts_tried": 18}]}, "convergence_with_the_basis": [{"distance_Å": 0.25, "r²SCAN_eV": {"double_zeta": 3317.3, "triple_zeta": 3306.8, "quadruple_zeta": 3304.8}, "triple_over_quadruple_in_%": 0.1}, {"distance_Å": 0.6, "r²SCAN_eV": {"double_zeta": 349.7, "triple_zeta": 344.5, "quadruple_zeta": 343.9}, "triple_over_quadruple_in_%": 0.2}, {"distance_Å": 1.1, "r²SCAN_eV": {"double_zeta": 34.35, "triple_zeta": 33.52, "quadruple_zeta": 33.33}, "triple_over_quadruple_in_%": 0.6}, {"distance_Å": 1.5, "r²SCAN_eV": {"double_zeta": 3.32, "triple_zeta": 2.96, "quadruple_zeta": 2.918}, "triple_over_quadruple_in_%": 1.4}], "against_VASP": {"about": "How close VASP's PAW files can come. These are other runs than those above: r²SCAN without spin and with Fermi smearing of 0.3 eV, for the pair and its atoms, so that both codes treat spin and occupations alike. The values are free energies. VASP had its PBE-made files, a cubic box of 11 Å and the stated cutoff. Its error is against PySCF with all electrons, and includes those of its frozen cores, its overlapping spheres, its cutoff and its box, and that of PySCF's basis. The box's reached 3.5% in tests with Cs, at 3 eV. VASP's error is given as a percentage only where the all-electron repulsion is over 3 eV. A null is a run that didn't converge or finish, as VASP's may not where its spheres overlap far.", "values": [{"distance_Å": 0.7, "all_electrons_eV": 208.9, "VASP_eV": {"B and La_s at 400 eV": 175.6, "B and La at 400 eV": 178.5, "B_h_GW and La_GW at 900 eV": 184.8}, "error_in_%": {"B and La_s at 400 eV": -16.0, "B and La at 400 eV": -14.6, "B_h_GW and La_GW at 900 eV": -11.6}}, {"distance_Å": 0.8, "all_electrons_eV": 132.5, "VASP_eV": {"B and La_s at 400 eV": 122.6, "B and La at 400 eV": 124.0, "B_h_GW and La_GW at 900 eV": 127.7}, "error_in_%": {"B and La_s at 400 eV": -7.4, "B and La at 400 eV": -6.4, "B_h_GW and La_GW at 900 eV": -3.6}}, {"distance_Å": 0.9, "all_electrons_eV": 85.42, "VASP_eV": {"B and La_s at 400 eV": 85.33, "B and La at 400 eV": 85.2, "B_h_GW and La_GW at 900 eV": 86.08}, "error_in_%": {"B and La_s at 400 eV": -0.1, "B and La at 400 eV": -0.3, "B_h_GW and La_GW at 900 eV": 0.8}}, {"distance_Å": 1.0, "all_electrons_eV": 54.38, "VASP_eV": {"B and La_s at 400 eV": 58.6, "B and La at 400 eV": 56.17, "B_h_GW and La_GW at 900 eV": 55.3}, "error_in_%": {"B and La_s at 400 eV": 7.8, "B and La at 400 eV": 3.3, "B_h_GW and La_GW at 900 eV": 1.7}}, {"distance_Å": 1.1, "all_electrons_eV": 33.72, "VASP_eV": {"B and La_s at 400 eV": 39.39, "B and La at 400 eV": 35.45, "B_h_GW and La_GW at 900 eV": 34.24}, "error_in_%": {"B and La_s at 400 eV": 16.8, "B and La at 400 eV": 5.1, "B_h_GW and La_GW at 900 eV": 1.6}}, {"distance_Å": 1.2, "all_electrons_eV": 20.32, "VASP_eV": {"B and La_s at 400 eV": 25.71, "B and La at 400 eV": 21.5, "B_h_GW and La_GW at 900 eV": 20.58}, "error_in_%": {"B and La_s at 400 eV": 26.5, "B and La at 400 eV": 5.8, "B_h_GW and La_GW at 900 eV": 1.2}}, {"distance_Å": 1.3, "all_electrons_eV": 11.87, "VASP_eV": {"B and La_s at 400 eV": 16.13, "B and La at 400 eV": 12.52, "B_h_GW and La_GW at 900 eV": 11.98}, "error_in_%": {"B and La_s at 400 eV": 35.8, "B and La at 400 eV": 5.5, "B_h_GW and La_GW at 900 eV": 0.9}}, {"distance_Å": 1.4, "all_electrons_eV": 6.57, "VASP_eV": {"B and La_s at 400 eV": 9.478, "B and La at 400 eV": 6.859, "B_h_GW and La_GW at 900 eV": 6.612}, "error_in_%": {"B and La_s at 400 eV": 44.3, "B and La at 400 eV": 4.4, "B_h_GW and La_GW at 900 eV": 0.6}}, {"distance_Å": 1.5, "all_electrons_eV": 3.107, "VASP_eV": {"B and La_s at 400 eV": 4.913, "B and La at 400 eV": 3.221, "B_h_GW and La_GW at 900 eV": 3.128}, "error_in_%": {"B and La_s at 400 eV": 58.1, "B and La at 400 eV": 3.7, "B_h_GW and La_GW at 900 eV": 0.7}}, {"distance_Å": 1.6, "all_electrons_eV": 0.757, "VASP_eV": {"B and La_s at 400 eV": 1.827, "B and La at 400 eV": 0.814, "B_h_GW and La_GW at 900 eV": 0.779}}, {"distance_Å": 1.8, "all_electrons_eV": -1.819, "VASP_eV": {"B and La_s at 400 eV": -1.476, "B and La at 400 eV": -1.777, "B_h_GW and La_GW at 900 eV": -1.782}}]}, "notes_on_the_results": {"doubts": ["At 0.5 Å a coupled-cluster amplitude is over 0.25, so one determinant describes the pair poorly, and MP2 and CCSD(T) are less sure there."]}, "run_times": ["a free atom's levels in PySCF, in r²SCAN and then Hartree–Fock, to choose its frozen core, 2 runs (1 atoms): 2 to 38 s each on 16 vCPUs (AMD EPYC).", "all-electron runs of a free atom in PySCF: a search of its configurations in r²SCAN, and then LDA, PBE0, ωB97M-V, Hartree–Fock, MP2 and CCSD(T), 2 runs (1 atoms): 6 to 610 s each on 16 vCPUs (AMD EPYC).", "all-electron runs of the pair at each distance in PySCF: a search of its configurations in r²SCAN, and then LDA, PBE0, ωB97M-V, Hartree–Fock, MP2 and CCSD(T) (2 atoms): 3,303 s on 32 vCPUs (AMD EPYC).", "a search of the pair's configurations, in all-electron Hartree–Fock in PySCF (2 atoms): 1,854 s on 16 vCPUs (Intel Xeon).", "all-electron runs of a free atom in PySCF, from each high-spin filling of its s and d orbitals: r²SCAN, LDA, PBE0, ωB97M-V, Hartree–Fock, MP2 and CCSD(T) (1 atoms): 790 s on 16 vCPUs (AMD EPYC).", "all-electron r²SCAN single points without spin in PySCF, of the pair and its atoms (2 atoms): 74 s on 16 vCPUs (AMD EPYC)."]}